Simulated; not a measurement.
{"formula": "HfTiZnN", "space_group": "Cmcm", "property": "relaxed structure and formation energy", "method": {"name": "r²SCAN", "program": "dft", "known_error": "On compounds other than oxides and halides in our tests, it missed measured formation enthalpies by 0.06 eV per atom and volumes by 1.6% on average. Its competing phases and elements may have used any of our builds. Put on one zero, their energies agreed within 0.13 meV per atom in nine of ten, but about one magnetic run in fifty ended in another state."}, "notes": ["A learned potential took the relaxation's first steps, and DFT finished it. No distortion of lower symmetry was looked for, except any that an order of spins or orbitals brings, so the crystal may be unstable against one.", "The values with spin–orbit coupling rest on a further run, with no atom moved. All the others leave it out.", "The hull is built from a list of measured and predicted phases of these elements, in the same method. Most of those were relaxed by a learned potential and then loosely by DFT, which in a few left the potential's cell as it was.", "In our tests the cohesive energies of 22 transition metals missed by 0.4 eV per atom on average, and a compound carries its elements' errors in proportion.", "The states at the Fermi level are averaged over about 0.1 eV.", "Our list of phases has no other structure of this formula, so none was compared."], "structure": {"cell": {"a": 3.139, "b": 16.702, "c": 4.164}, "sites": [["Hf", "4c", 0, 0.1095, 0.25], ["Ti", "4c", 0, 0.2865, 0.25], ["Zn", "4c", 0, 0.4598, 0.25], ["N", "4c", 0, 0.7017, 0.25]], "relaxed_in": "r²SCAN", "before_relaxation": {"source": "a calculated one, made by putting other elements into a structure from the Materials Project or the Crystallography Open Database and relaxing it with the learned potential PET-OMat", "space_group": "Cmcm", "cell": {"a": 3.141, "b": 16.7, "c": 4.223}, "sites": [["Hf", "4c", 0, 0.1092, 0.25], ["Ti", "4c", 0, 0.2851, 0.25], ["Zn", "4c", 0, 0.4578, 0.25], ["N", "4c", 0, 0.7009, 0.25]]}}, "values": {"formation_energy_eV_per_atom": -1.18, "energy_above_hull_meV_per_atom": 0, "cohesive_energy_eV_per_atom": 5.51, "band_gap_eV": 0.0, "states_at_fermi_level_per_eV_per_atom": 0.44, "unenhanced_sommerfeld_coefficient_mJ_per_K2_per_mol_of_atoms": 1.04, "density_g_per_cm3": 9.3, "volume_Å3_per_atom": 13.65, "magnetic_order": "none", "formation_energy_with_spin_orbit_eV_per_atom": -1.179, "band_gap_with_spin_orbit_eV": 0.0, "states_at_fermi_level_with_spin_orbit_per_eV_per_atom": 0.45, "dimensions_of_bonding": 3, "is_polar": false, "nearest_neighbours_Å": {"Ti–N": 2.09, "Hf–N": 2.2, "Zn–Zn": 2.48}, "neighbours": {"Hf": "2 N at 2.20 Å (91° apart), 6 Zn (4 at 2.85 and 2 at 2.95 Å), 5 Ti (1 at 2.96 and 4 at 3.13 Å) and 2 Hf at 3.14 Å", "Ti": "4 N (2 at 2.09 and 2 at 2.11 Å), 6 Ti (4 at 2.88 and 2 at 3.14 Å), 1 Zn at 2.89 Å and 5 Hf (1 at 2.96 and 4 at 3.13 Å)", "Zn": "4 Zn (2 at 2.48 and 2 at 3.14 Å, the nearest two 114° apart), 6 Hf (4 at 2.85 and 2 at 2.95 Å) and 1 Ti at 2.89 Å", "N": "4 Ti (2 at 2.09 and 2 at 2.11 Å) and 2 Hf at 2.20 Å [NTi₄Hf₂ octahedron, angles 86 to 96°]"}, "lowest_mixture_of_other_formulas": [{"formula": "Hf3Zn3N", "space_group": "Fd-3m", "share_of_atoms": 0.438, "formation_energy_eV_per_atom": -0.796, "structure_is_from": "the Materials Project"}, {"formula": "HfTi2N2", "space_group": "Immm", "share_of_atoms": 0.312, "formation_energy_eV_per_atom": -1.675, "structure_is_from": "Alexandria"}, {"formula": "Ti2ZnN", "space_group": "Cmcm", "share_of_atoms": 0.25, "formation_energy_eV_per_atom": -1.177, "structure_is_from": "the Materials Project"}], "energy_above_that_mixture_meV_per_atom": -13}, "notes_on_the_results": {"notes": ["Through its 4 N, Ti shares edges with 4 Ti, and corners with 4 Ti (Ti–N–Ti 96 to 169°). That count leaves out Hf and Zn.", "The formation energy is relative to hcp Hf, ω-Ti (lower in r²SCAN than its usual form), hcp Zn and N₂ molecules.", "The relaxed crystal is itself among the listed phases, one from our own calculations.", "No lower state came from starting with parallel or opposed spins. The first, coarse run had moments, which died in the relaxation."]}, "run_times": {"relaxation_and_ground_state": ["r²SCAN single point, 9 runs: from 7 s (8 atoms, 336 k-points, light settings) to 63 s (16 atoms, 192 k-points, spin-polarised, light settings) on 4 vCPUs, summing to 4.3 min.", "r²SCAN single point, 2 runs (spin-polarised, light settings): 6 s (8 atoms, 336 k-points) and 15 s (16 atoms, 192 k-points) on 16 vCPUs (AMD EPYC).", "r²SCAN single point (8 atoms, 336 k-points, spin-polarised, light settings): 3 s on one H100 GPU.", "r²SCAN relaxation, 3 runs (8 atoms): from 32 s (960 k-points, 5 steps) to 1.7 min (384 k-points, spin-polarised, 7 steps) on 4 vCPUs (Intel Xeon), summing to 2.9 min.", "r²SCAN single point with band energies (8 atoms, 450 k-points, bands at 346 k-points): 9 s on 16 vCPUs (AMD EPYC).", "r²SCAN single point with density of states (8 atoms, 189 k-points, 1,512-point k-mesh for the density of states): 5 s on 16 vCPUs (AMD EPYC).", "r²SCAN+SOC single point with density of states (8 atoms, 189 k-points, 1,512-point k-mesh for the density of states): 3 s on one H100 GPU.", "Together these used 38 vCPU-minutes and 6 s of an H100."]}}